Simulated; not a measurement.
{"formula": "C15H14CoN2O4", "space_group": "P-1", "property": "electric field gradients and quadrupole couplings", "method": {"name": "r²SCAN+rVV10", "program": "dft", "known_error": "In our tests on 74 crystals, none a known magnet or with a U, 83 quadrupole couplings lay typically 10% from the measured ones, but small ones can be far off, and in four salts with nearly degenerate d orbitals Fe's Mössbauer splittings were mostly 1.6 to 3 times too large."}, "notes": ["The gradients are for atoms at rest. Vzz is the tensor's principal value of largest size. A coupling is the size of eQVzz/h, for the isotope's tabulated quadrupole moment Q (Stone, IAEA, INDC(NDS)-0833, 2021). A site's number counts its element's sites in the structure's order.", "The gradients are those of the magnetic state, whose order, uneven filling of the orbitals or slight distortion can give a site a gradient or an asymmetry that the structure's symmetry forbids. Where it makes a site's atoms differ, the largest is given. An NQR line leaves out the hyperfine field of that order, which would split it.", "Our tests had no ²H, and no ¹⁴N in a molecule. Where water or a CH₃, NH₃ or NH₄ group turns, a measured coupling is an average, and can be far smaller.", "The remaining notes are on the crystal's structure and ground state.", "Without a U, the gap in r²SCAN+rVV10 of a compound with moments on an open d shell can be several times too narrow.", "r²SCAN+rVV10 can choose the wrong magnetic order, or give one to a crystal that really has none."], "caution": "Some of these results are doubtful; see the notes after them.", "values": {"sites": {"N1": {"Vzz_1e21_V_per_m2": -7.33, "asymmetry": 0.27, "isotope": "14N", "quadrupole_coupling_size_MHz": 3.62, "highest_NQR_line_MHz": 2.96}, "N2": {"Vzz_1e21_V_per_m2": -7.23, "asymmetry": 0.25, "isotope": "14N", "quadrupole_coupling_size_MHz": 3.57, "highest_NQR_line_MHz": 2.9}, "H1": {"Vzz_1e21_V_per_m2": 2.74, "asymmetry": 0.04, "isotope": "2H", "quadrupole_coupling_size_MHz": 0.19, "highest_NQR_line_MHz": 0.144}, "H2": {"Vzz_1e21_V_per_m2": 2.79, "asymmetry": 0.06, "isotope": "2H", "quadrupole_coupling_size_MHz": 0.193, "highest_NQR_line_MHz": 0.147}, "H3": {"Vzz_1e21_V_per_m2": 2.81, "asymmetry": 0.04, "isotope": "2H", "quadrupole_coupling_size_MHz": 0.194, "highest_NQR_line_MHz": 0.148}, "H4": {"Vzz_1e21_V_per_m2": 2.68, "asymmetry": 0.01, "isotope": "2H", "quadrupole_coupling_size_MHz": 0.185, "highest_NQR_line_MHz": 0.139}, "H5": {"Vzz_1e21_V_per_m2": 2.81, "asymmetry": 0.01, "isotope": "2H", "quadrupole_coupling_size_MHz": 0.194, "highest_NQR_line_MHz": 0.146}, "H6": {"Vzz_1e21_V_per_m2": 2.73, "asymmetry": 0.03, "isotope": "2H", "quadrupole_coupling_size_MHz": 0.189, "highest_NQR_line_MHz": 0.143}, "H7": {"Vzz_1e21_V_per_m2": 2.67, "asymmetry": 0.09, "isotope": "2H", "quadrupole_coupling_size_MHz": 0.185, "highest_NQR_line_MHz": 0.142}, "H8": {"Vzz_1e21_V_per_m2": 2.87, "asymmetry": 0.05, "isotope": "2H", "quadrupole_coupling_size_MHz": 0.198, "highest_NQR_line_MHz": 0.151}, "H9": {"Vzz_1e21_V_per_m2": 2.76, "asymmetry": 0.02, "isotope": "2H", "quadrupole_coupling_size_MHz": 0.19, "highest_NQR_line_MHz": 0.144}, "H10": {"Vzz_1e21_V_per_m2": 2.81, "asymmetry": 0.07, "isotope": "2H", "quadrupole_coupling_size_MHz": 0.194, "highest_NQR_line_MHz": 0.149}, "H11": {"Vzz_1e21_V_per_m2": 2.71, "asymmetry": 0.03, "isotope": "2H", "quadrupole_coupling_size_MHz": 0.187, "highest_NQR_line_MHz": 0.142}, "H12": {"Vzz_1e21_V_per_m2": 2.87, "asymmetry": 0.07, "isotope": "2H", "quadrupole_coupling_size_MHz": 0.198, "highest_NQR_line_MHz": 0.152}, "H13": {"Vzz_1e21_V_per_m2": 2.68, "asymmetry": 0.08, "isotope": "2H", "quadrupole_coupling_size_MHz": 0.185, "highest_NQR_line_MHz": 0.143}, "H14": {"Vzz_1e21_V_per_m2": 2.9, "asymmetry": 0.07, "isotope": "2H", "quadrupole_coupling_size_MHz": 0.2, "highest_NQR_line_MHz": 0.154}, "Co": {"Vzz_1e21_V_per_m2": -16.1, "asymmetry": 0.14, "Vzz_axis": "at 76° to its shortest bond (to O)", "isotope": "59Co", "quadrupole_coupling_size_MHz": 164, "highest_NQR_line_MHz": 35.1}, "C1": {"Vzz_1e21_V_per_m2": 3.9, "asymmetry": 0.37}, "C2": {"Vzz_1e21_V_per_m2": -0.95, "asymmetry": 0.89}, "C3": {"Vzz_1e21_V_per_m2": 3.81, "asymmetry": 0.48}, "C4": {"Vzz_1e21_V_per_m2": 3.3, "asymmetry": 0.81}, "C5": {"Vzz_1e21_V_per_m2": 3.01, "asymmetry": 0.78}, "C6": {"Vzz_1e21_V_per_m2": 0.48, "asymmetry": 0.59}, "C7": {"Vzz_1e21_V_per_m2": -0.59, "asymmetry": 0.62}, "C8": {"Vzz_1e21_V_per_m2": 3.28, "asymmetry": 0.22}, "C9": {"Vzz_1e21_V_per_m2": 2.92, "asymmetry": 0.06}, "C10": {"Vzz_1e21_V_per_m2": 3.01, "asymmetry": 0.76}, "C11": {"Vzz_1e21_V_per_m2": 3.12, "asymmetry": 0.77}, "C12": {"Vzz_1e21_V_per_m2": 3.29, "asymmetry": 0.35}, "C13": {"Vzz_1e21_V_per_m2": 3.3, "asymmetry": 0.37}, "C14": {"Vzz_1e21_V_per_m2": 2.7, "asymmetry": 0.12}, "C15": {"Vzz_1e21_V_per_m2": 3.17, "asymmetry": 0.19}, "O1": {"Vzz_1e21_V_per_m2": -10.3, "asymmetry": 0.66, "isotope": "17O", "quadrupole_coupling_size_MHz": 6.4, "highest_NQR_line_MHz": 1.79}, "O2": {"Vzz_1e21_V_per_m2": -12.2, "asymmetry": 0.7, "isotope": "17O", "quadrupole_coupling_size_MHz": 7.55, "highest_NQR_line_MHz": 2.1}, "O3": {"Vzz_1e21_V_per_m2": -12.7, "asymmetry": 0.66, "isotope": "17O", "quadrupole_coupling_size_MHz": 7.87, "highest_NQR_line_MHz": 2.2}, "O4": {"Vzz_1e21_V_per_m2": -9.87, "asymmetry": 0.77, "isotope": "17O", "quadrupole_coupling_size_MHz": 6.11, "highest_NQR_line_MHz": 1.68}}}, "structure": {"cell": {"a": 8.603, "b": 8.708, "c": 9.663, "alpha": 95.5, "beta": 103.76, "gamma": 102.51}, "sites": [["N", "2i", 0.1788, 0.1568, 0.3337], ["N", "2i", 0.1965, 0.8342, 0.0329], ["H", "2i", 0.0096, 0.3195, 0.6844], ["H", "2i", 0.051, 0.9508, 0.3826], ["H", "2i", 0.0655, 0.6234, 0.0759], ["H", "2i", 0.1486, 0.504, 0.5356], ["H", "2i", 0.1712, 0.2603, 0.6299], ["H", "2i", 0.2298, 0.4588, 0.925], ["H", "2i", 0.2645, 0.9418, 0.5983], ["H", "2i", 0.2651, 0.6155, 0.2965], ["H", "2i", 0.3257, 0.5595, 0.682], ["H", "2i", 0.3281, 0.3601, 0.2996], ["H", "2i", 0.3619, 0.3548, 0.8666], ["H", "2i", 0.3514, 0.0395, 0.0084], ["H", "2i", 0.4318, 0.9466, 0.7722], ["H", "2i", 0.442, 0.6262, 0.4861], ["Co", "2i", 0.014, 0.8409, 0.8458], ["C", "2i", 0.1192, 0.636, 0.7193], ["C", "2i", 0.1432, 0.3508, 0.6991], ["C", "2i", 0.1598, 0.2089, 0.9205], ["C", "2i", 0.1658, 0.0419, 0.4161], ["C", "2i", 0.178, 0.7178, 0.1134], ["C", "2i", 0.1915, 0.5129, 0.6533], ["C", "2i", 0.2313, 0.3519, 0.8566], ["C", "2i", 0.288, 0.0379, 0.537], ["C", "2i", 0.2937, 0.7142, 0.2392], ["C", "2i", 0.32, 0.2714, 0.3708], ["C", "2i", 0.337, 0.9491, 0.0768], ["C", "2i", 0.4335, 0.1595, 0.5793], ["C", "2i", 0.4385, 0.8365, 0.2875], ["C", "2i", 0.4481, 0.2771, 0.4907], ["C", "2i", 0.4589, 0.9555, 0.201], ["O", "2i", -0.0107, 0.5936, 0.76], ["O", "2i", 0.1058, 0.0759, 0.8402], ["O", "2i", 0.1613, 0.2326, 0.052], ["O", "2i", 0.1893, 0.7824, 0.7339]], "relaxed_in": "r²SCAN+rVV10", "starting_structure": "a measured one from the Crystallography Open Database"}, "ground_state": {"method": "r²SCAN+rVV10", "program": "dft", "energy_above_hull_meV_per_atom": 168, "magnetic_order": "antiferromagnetic"}, "notes_on_the_results": {"notes": ["By Löwdin's projections, Co's d orbitals hold 7.25 electrons, and dxy + dx²−y² − (dxz + dyz)/2 − dz² is −0.47, with z along the axis of Vzz. These counts move charge from anions to cations, so they compare only between sites with like neighbours, and to about 0.03 electron. A positive imbalance makes Vzz more positive, but uneven p orbitals, which aren't counted, often outweigh it.", "Where the asymmetry is near 1, Vzz's sign and axis say little."]}, "run_times": {"this_property": ["r²SCAN+rVV10 single point with electric field gradients (144 atoms, 36 k-points, spin-polarised): 5.5 min on 16 vCPUs (AMD EPYC).", "r²SCAN+rVV10 single point (144 atoms, 36 k-points, spin-polarised): 7.7 min on 16 vCPUs (AMD EPYC).", "Together these used 3.5 vCPU-hours."]}}